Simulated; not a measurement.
{"formula": "PrRu4P12", "space_group": "Im-3", "property": "relaxed structure and ground state", "method": {"name": "r²SCAN+D4", "program": "our DFT code", "in_general": "The crystal is relaxed with density functional theory in our DFT code, a plane-wave PAW code, using r²SCAN+D4, with spin. That is r²SCAN, a meta-GGA functional, with the D4 correction for dispersion forces. DFT starts from a learned potential's guess (PET-MAD or PET-OMat) where that lies near the starting structure, and from the starting structure too where the guess goes far. A few collinear magnetic orders are tried wherever a moment survives, and the relaxation keeps the starting symmetry unless such an order lowers it. All this is at 0 K, for perfectly ordered crystals, without zero-point energy, spin–orbit coupling or a Hubbard U. D4 adds an attraction between pairs of atoms, whose strength goes by their elements, their numbers of neighbours and their estimated charges, and a term for triples. For many elements the pairs' strength can change abruptly with the number of neighbours, which put steps of up to 40 meV per atom in the energies of their measured crystals as we scaled the cells. Such steps turned up with Be, Na, Mg, K, Ca, Cr, Mn, Fe, Co, Ni, Rb, Sr, Tc, Ru, Pd, In, Sn, Cs, Ba, Eu, Re, Os, Tl and Pb, though seldom with some of them. Smaller ones, of up to about 7 meV per atom, also turned up with some of the other elements, most often Mo and W.", "caveats": ["Holding 4f in the core leaves false steps in formation energy. Beyond La's own error against measurement, our sesquioxides in plain r²SCAN are bound too weakly by 0.4 eV for each Pr, 0.25 for Nd and 0.1 for Sm, and too strongly by up to 0.1 for Tb to Er and 0.2 for Tm.", "The steps are smaller in alloys. The energy above competing phases mostly cancels these steps. A frozen 4f shell overstates the lanthanides' contraction. In our r²SCAN tests against measured cells, insulators' volumes were typically 2% too large with Pr or Nd and 1 to 2% too small with Dy to Tm, against 0.5% too large with Y, La or Lu.", "Our PAW files hold the 4f electrons of Pr in the core, as those of a trivalent ion, so its 4f moments and levels are left out unless a method treats that shell by name."]}, "notes": ["Pr is calculated as trivalent, with its 4f electrons held in the core, so their moment and levels are left out. Its PAW file is pslibrary's, regenerated by Quantum ESPRESSO 7.5's atomic code with an added f projector that was set by agreement with VASP.", "Holding 4f in the core leaves false steps in formation energy. Beyond La's own error against measurement, our sesquioxides in plain r²SCAN are bound too weakly by 0.4 eV for each Pr, 0.25 for Nd and 0.1 for Sm, and too strongly by up to 0.1 for Tb to Er and 0.2 for Tm. Gd's and Lu's, with 4f in the valence, are 0.15 and 0.2 too weak on that scale. The steps are smaller in alloys. The energy above competing phases mostly cancels these steps. A frozen 4f shell overstates the lanthanides' contraction. In our r²SCAN tests against measured cells, insulators' volumes were typically 2% too large with Pr or Nd and 1 to 2% too small with Dy to Tm, against 0.5% too large with Y, La or Lu.", "The dispersion term of r²SCAN+D4 can change abruptly with an atom's number of neighbours. As we scaled measured crystals' cells, this put steps of up to 19 meV per atom in the energies of some with Ru. We didn't check this crystal or its elements' references for such a step. One could make its cell and energy wrong."], "values": {"volume_Å3_per_atom": 15.37, "density_g_per_cm3": 5.83, "formation_energy_eV_per_atom": -0.776, "band_gap_eV": 0.0, "magnetic_order_without_4f_moments": "none"}, "structure": {"cell": {"a": 8.056}, "sites": [["Pr", "2a", 0, 0, 0], ["Ru", "8c", 0.25, 0.25, 0.25], ["P", "24g", 0, 0.1436, 0.3581]], "relaxed_in": "r²SCAN+D4", "starting_structure": "a calculated one from the Materials Project", "before_relaxation": {"space_group": "Im-3", "cell": {"a": 8.072}, "sites": [["Pr", "2a", 0, 0, 0], ["Ru", "8c", 0.25, 0.25, 0.25], ["P", "24g", 0, 0.1434, 0.3584]]}}, "notes_on_the_results": {"notes": ["Relaxed PrRu₄P₁₂: space group Im-3, 17 atoms in the primitive cell, 15.37 Å³ per atom, 5.83 g/cm³", "Neighbours: Pr has 12 P at 3.11 Å and 8 Ru at 3.49 Å. Ru has 6 P at 2.36 Å and 2 Pr at 3.49 Å [RuP₆ octahedron, angles 82 to 98°]. P has 2 P at 2.29 and 2.31 Å, 2 Ru at 2.36 Å and 1 Pr at 3.11 Å.", "Formation energy: −0.776 eV per atom, from double hcp Pr (space group P6_3/mmc), hcp Ru (space group P6_3/mmc) and black P (space group Cmce; measured enthalpies usually start from red P or else from white P, which lies higher).", "Magnetism: no moments survive from a start with parallel spins. Pr's 4f moment is left out, since its 4f electrons are held in the core.", "Band gap (r²SCAN+D4): none, so it is a metal. The density of states at the Fermi level, averaged over about 0.1 eV, is 0.25 per eV per atom."]}, "run_times": {"this_calculation": ["The learned potential PET-OMat, first guess at the structure, which DFT may not use (17 atoms): 8 s on 4 vCPUs (AMD EPYC).", "Our DFT code, r²SCAN+D4 single point, 4 runs (17 atoms): from 6 s (5×5×5 k-mesh, light settings) to 22 s (32 k-points, spin-polarised) on 4 vCPUs, summing to 51 s.", "Our DFT code, r²SCAN+D4 relaxation (17 atoms, 6×6×6 k-mesh, 4 steps): 5 s on 16 vCPUs (AMD EPYC).", "Our DFT code, r²SCAN+D4 single point with band energies (17 atoms, 6×6×6 k-mesh, bands at 57 k-points): 19 s on 16 vCPUs (AMD EPYC).", "Together these used 10 vCPU-minutes."]}}